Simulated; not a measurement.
{"formula": "LiNdSn", "space_group": "P6_3mc", "property": "Raman spectrum", "method": {"name": "harmonic modes at Γ, from force constants by perturbation theory in r²SCAN", "program": "Our DFT code, with our own scripts for the modes and their symmetries", "known_error": "In our tests on 8 metals, half of 23 measured Raman lines were met within 2.1%, but three were 13 to 15% off."}, "notes": ["The lines' areas aren't calculated.", "The k-points can move a metal's low modes far: in our tests a denser mesh raised one by half in one metal, and made a large imaginary one real in another.", "Our tests of these vibrations against measurement had no crystal with a partly filled 4f shell in the core.", "The values leave out spin–orbit coupling.", "The remaining notes are on the crystal's structure and ground state.", "Nd is calculated as trivalent, with its 4f electrons held in the core, so their moment and levels are left out. Its PAW file is pslibrary's, regenerated with an added f projector that was set by agreement with VASP.", "The ground state's values with spin–orbit coupling are our DFT code's without it, plus the changes that VASP finds in r²SCAN, since our DFT code can't add it with our PAW files that hold 4f electrons in the core."], "caution": "Some of these results are doubtful; see the notes after them.", "structure": {"cell": {"a": 9.513, "c": 7.733}, "sites": [["Li", "2b", "1/3", "2/3", 0], ["Li", "6c", 0.1667, 0.8333, 0.3908], ["Nd", "2a", 0, 0, 0.177], ["Nd", "6c", 0.4894, 0.5106, 0.682], ["Sn", "2b", "1/3", "2/3", 0.4145], ["Sn", "6c", 0.1667, 0.8333, 0.9463]], "relaxed_in": "r²SCAN", "starting_structure": "a calculated one from the Materials Project"}, "values": {"lines_allowed_by_symmetry": 31, "strongest_line_cm-1": null, "strongest_line_percent_of_area": null, "strongest_line_efficiency_1e-9_per_cm_per_sr": null, "total_efficiency_1e-9_per_cm_per_sr": null, "lines": [{"frequency_cm-1": 29, "symmetry": "E2", "kinetic_energy_and_motion": "Nd 62%, Sn 26%"}, {"frequency_cm-1": 53, "symmetry": "A1", "kinetic_energy_and_motion": "Nd 66%, Sn 25%"}, {"frequency_cm-1": 71, "symmetry": "E1", "kinetic_energy_and_motion": "Sn 52%, Nd 46%"}, {"frequency_cm-1": 79, "symmetry": "E2", "kinetic_energy_and_motion": "Nd 88%"}, {"frequency_cm-1": 80, "symmetry": "A1", "kinetic_energy_and_motion": "Nd 70%, Sn 25%"}, {"frequency_cm-1": 81, "symmetry": "E2", "kinetic_energy_and_motion": "Nd 85%"}, {"frequency_cm-1": 82, "symmetry": "A1", "kinetic_energy_and_motion": "Nd 51%, Sn 43%"}, {"frequency_cm-1": 84, "symmetry": "E2", "kinetic_energy_and_motion": "Nd 86%"}, {"frequency_cm-1": 86, "symmetry": "E1", "kinetic_energy_and_motion": "Sn 55%, Nd 44%"}, {"frequency_cm-1": 92, "symmetry": "E2", "kinetic_energy_and_motion": "Sn 77%, Nd 22%"}, {"frequency_cm-1": 94, "symmetry": "E1", "kinetic_energy_and_motion": "Sn 82%"}, {"frequency_cm-1": 99, "symmetry": "E2", "kinetic_energy_and_motion": "Sn 80%, Nd 18%"}, {"frequency_cm-1": 102, "symmetry": "A1", "kinetic_energy_and_motion": "Sn 63%, Nd 36%"}, {"frequency_cm-1": 102, "symmetry": "E1", "kinetic_energy_and_motion": "Nd 62%, Sn 37%"}, {"frequency_cm-1": 107, "symmetry": "E1", "kinetic_energy_and_motion": "Nd 88%"}, {"frequency_cm-1": 109, "symmetry": "E2", "kinetic_energy_and_motion": "Sn 73%, Nd 25%"}, {"frequency_cm-1": 115, "symmetry": "E1", "kinetic_energy_and_motion": "Sn 55%, Nd 44%"}, {"frequency_cm-1": 123, "symmetry": "E1", "kinetic_energy_and_motion": "Sn 56%, Nd 43%"}, {"frequency_cm-1": 126, "symmetry": "A1", "kinetic_energy_and_motion": "Sn 95%"}, {"frequency_cm-1": 126, "symmetry": "E2", "kinetic_energy_and_motion": "Sn 98%"}, {"frequency_cm-1": 189, "symmetry": "E1", "kinetic_energy_and_motion": "Li 95%"}, {"frequency_cm-1": 201, "symmetry": "A1", "kinetic_energy_and_motion": "Li 84%"}, {"frequency_cm-1": 205, "symmetry": "E2", "kinetic_energy_and_motion": "Li 86%"}, {"frequency_cm-1": 219, "symmetry": "A1", "kinetic_energy_and_motion": "Li 92%"}, {"frequency_cm-1": 382, "symmetry": "E2", "kinetic_energy_and_motion": "Li 97%"}, {"frequency_cm-1": 385, "symmetry": "E1", "kinetic_energy_and_motion": "Li 97%"}, {"frequency_cm-1": 386, "symmetry": "E2", "kinetic_energy_and_motion": "Li 99%"}, {"frequency_cm-1": 391, "symmetry": "E1", "kinetic_energy_and_motion": "Li 98%"}, {"frequency_cm-1": 393, "symmetry": "E2", "kinetic_energy_and_motion": "Li 98%"}, {"frequency_cm-1": 396, "symmetry": "A1", "kinetic_energy_and_motion": "Li 100%"}, {"frequency_cm-1": 397, "symmetry": "E1", "kinetic_energy_and_motion": "Li 98%"}], "optical_modes_by_where_symmetry_allows_them": {"Raman": "12E2", "Raman and infrared": "8A1 + 11E1", "neither Raman nor infrared": "3A2 + 9B1 + 3B2"}}, "ground_state": {"method": "r²SCAN", "program": "our DFT code", "energy_above_hull_meV_per_atom": 0, "magnetic_order_without_4f_moments": "none"}, "notes_on_the_results": {"notes": ["In r²SCAN the crystal has no gap, so any laser would be in resonance.", "A separate calculation of its harmonic spectrum, by frozen waves, found no imaginary mode at its own wavevectors."]}, "run_times": {"this_property": ["Our DFT code, r²SCAN DFPT Γ-point phonons with their ground state (24 atoms, 189 k-points): 1.7 h on 16 vCPUs (Intel Xeon)."]}}